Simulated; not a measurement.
{"formula": "Ta3CoGa2C", "space_group": "Fd-3m", "property": "altermagnetism and spin splitting", "method": {"name": "r²SCAN", "program": "The DFT code and BoltzTraP2 26.3.1", "known_error": "Its classing of a given order agreed with a second analysis for all 137 antiferromagnets in our tests, and r²SCAN overstated the largest splitting by 40% in the one metal that we set against photoemission (Yang et al., arXiv:2405.12575)."}, "caution": "The crystal's structure or ground state is in some doubt; see the notes after the results.", "structure": {"origin_choice": 2, "cell": {"a": 11.503}, "sites": [["Ta", "48f", 0.4349, 0.125, 0.125], ["Co", "16c", 0, 0, 0], ["Ga", "32e", 0.2079, 0.2079, 0.2079], ["C", "16d", 0.5, 0.5, 0.5]], "relaxed_in": "r²SCAN", "starting_structure": "a guess, made by putting other elements into another crystal's structure, and relaxing or resizing it with learned potentials"}, "values": {"is_altermagnet": true, "largest_spin_moment_within_a_sphere_μB": 0.36, "wave_type": "d", "mean_splitting_in_the_top_1_eV_of_filled_states_eV": 0.048, "mean_splitting_in_the_bottom_1_eV_of_empty_states_eV": 0.032, "largest_splitting_in_those_filled_states_eV": 0.213, "largest_spin_polarisation_of_a_current_percent": 11, "is_clearly_below_other_sorts_of_order": false, "best_other_order_less_best_altermagnet_meV_per_magnetic_atom": -0.6}, "ground_state": {"method": "r²SCAN", "program": "dft", "energy_above_hull_meV_per_atom": 0, "magnetic_order": "antiferromagnetic", "kind_of_order_is_decided_in_this_method": false}, "notes_on_the_results": {"notes": ["In the calculated order, spins are opposed in 2/3 of the Co–Co pairs at 4.07 Å. The real crystal's pattern can be another.", "It is an altermagnet, of d-wave type. No translation or inversion takes one spin's atoms to the other's, but a fourfold screw rotation does. So the two spins' bands are split, with a sign that changes across two surfaces through Γ. Of the orders that were searched, the best that isn't an altermagnet lies within 4 meV per Co of it, which is too close to rank. An order that alternates from cell to cell is no altermagnet. For each of the 3 distinct ways to double the cell, the one that is most like this order was also run, with no atom moved from this order's own relaxed structure. The lowest of those, which alternates across the (111) planes, lies within 4 meV per Co of it, which is too close to rank. The energy that is given for the best other order counts the lowest of the doubled cells too.", "The splittings leave out spin–orbit coupling, and are between each band and the same band of the other spin at its k-point. A mean splitting is over a mesh of 251 k-points that is skewed to keep off the planes where symmetry allows no splitting. The largest splitting found in the top 1 eV of the filled states is 0.21 eV, between −0.44 and −0.23 eV from the Fermi level, at L. Bands are paired in order of energy, which understates a splitting where they cross. By BoltzTraP2, at 300 K and with one relaxation time for both spins, a current is polarised by up to 11%, one way along [0 1 1] and the other way along [0 1 −1].", "The remaining notes are on the crystal's structure and ground state.", "The magnetic order is undecided, since the lowest states are too close to rank with confidence. Only some starts reach its moments, and DFT often gives such a metal moments that the real one lacks, so this one's may not be real."]}, "run_times": {"this_property": ["r²SCAN single point with band energies (28 atoms, 6×6×6 k-mesh, bands at 125 k-points, spin-polarised): 93 s on 16 vCPUs (AMD EPYC).", "BoltzTraP2, band interpolation and Boltzmann transport for one spin (28 atoms, 10 bands, 95 irreducible k-points): 3 s on 16 vCPUs (AMD EPYC).", "r²SCAN single point, 6 runs (spin-polarised): from 79 s (28 atoms, 128 k-points) to 3.0 min (56 atoms, 64 k-points) on 16 vCPUs, summing to 13 min.", "Together these used 4.0 vCPU-hours."]}}